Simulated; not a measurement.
{"material": "LaGaO₃/CaHfO₃ on CaSnO₃(001)", "family": "junctions of perovskite oxides", "design": {"substrate": "CaSnO3", "face": "001", "first": "LaGaO3", "second": "CaHfO3"}, "junction": "LaGaO₃/CaHfO₃ on CaSnO₃(001)", "structure": "perovskite", "substrate": "CaSnO₃", "face": "(001)", "method": {"program": "dft", "version": "0.2.0 for most permittivities and relaxations of superlattices", "settings": "PAW at 520 eV. Each layer is relaxed in r²SCAN as a strained bulk crystal. Its band edges are those of a dielectric-dependent hybrid, which is PBE0 with its share of exact exchange set once to the inverse of the layer's electronic permittivity in r²SCAN. r²SCAN adds the shifts from a finer k-mesh and from spin–orbit coupling. The potentials at the atoms of an r²SCAN superlattice line up the two layers, whose middles are held while the interfaces relax, and the barriers are the mean of its two interfaces'."}, "check_against_measurements": {"summary": "The barrier for holes was compared with five measured junctions (Schafranek et al., 2011; Treske et al., 2015; Baniecki et al., 2017; Kim et al., 2019; Hoffmann et al., 2026), which are too few for a verdict. Two of the five are photoemission values that their authors think 0.3 and 0.4 eV too small, and two more junctions were left out since laboratories disagree. Its mean error was 0.58 eV in a value, more than the measured values' mean size of 0.34 eV, and 0.43 eV in a change between two junctions, which beats predicting no change (0.73 eV) only through one of the five. Two barriers calculated as 1.1 eV were measured as 0.16 and 0.30 eV, and one calculated as −0.54 eV as 0.15 eV. HSE06, which hadn't been chosen beforehand, did better on the same five, with 0.37 eV in a value and 0.16 eV in a change. The barrier for electrons did worse than predicting no change, with a mean error of 1.2 eV on six junctions, whose values were derived from valence offsets and gaps, or from tunnelling fits that their authors call underestimates (Kim et al., 2017 and 2019; Cho et al., 2021). Alloys and the gaps are unchecked.", "properties": {"barrier for holes": {"bar": "missed, with too few cases, an error in a change of 0.43 eV, against a bar of 0.35 and 0.73 for predicting no change, and an error in a value of 0.58 eV, against a bar of 0.17", "least_change_taken_as_resolved": "0.75 eV"}}, "failed": {"barrier for electrons": "an error in a change of 0.83 eV, against a bar of 0.13 and 0.27 for predicting no change"}}, "warnings": "An alloy is one small ordered cell, the interfaces are undoped, and the atoms don't vibrate. Whether a layer could be grown, or would relax its strain, separate or take another structure, is untested. Each bulk layer keeps a centre of inversion, so a ferroelectric is calculated unpolarised. The superlattice's free planes can polarise. In five junctions with a titanate, barring their moves in the plane changed the r²SCAN line-up by up to 0.05 eV. Relaxed in the DFT code's r²SCAN, eleven alloys' lattice constants lay from 0.1% below to 0.8% above the interpolated ones, so an alloy's strains can be out by that much. Two B cations in equal amounts are in rock-salt order, whose gap may be far from a random alloy's. The layers share an AO plane at one interface and a BO₂ plane at the other, and the barriers are the mean of the two. Those planes leave no charge even where the cations' valences differ, so any electron gas is left out.", "definitions": "The barrier for electrons is the second layer's conduction edge less the first's, and that for holes is the first's valence edge less the second's. Of the four methods, the last is the result, and the only one that the check against measurements speaks of. The substrate only sets the lattice in the plane. Strain is positive under tension, against a lattice that in an alloy is interpolated linearly between calculated ones.", "barriers_from_the_first_layer_into_the_second_eV": {"r²SCAN": {"electrons": 0.54, "holes": 0.227}, "HSE06": {"electrons": 0.656, "holes": 0.214}, "dielectric-dependent hybrid": {"electrons": 0.803, "holes": 0.385}, "that hybrid with spin–orbit coupling": {"electrons": 0.775, "holes": 0.359}}, "calculated_alignment": "straddling (type I)", "layers": [{"material": "LaGaO₃", "is_an_ordered_model_of_an_alloy": false, "strains_along_the_cell_vectors_in_the_plane_percent": [1.52, 1.52], "principal_strains_in_the_plane_percent": [1.52, 1.52], "strain_along_the_growth_percent": -1.37, "mean_bonds_A": {"Ga–O": 1.994}, "mean_B_O_B_angles_degrees": {"in the plane": 159.9, "across the plane": 155.8}, "electronic_permittivity_r2scan": 4.64, "share_of_exact_exchange": 0.215, "orbitals_of_the_edges_r2scan": {"valence": {"O 2p": 0.935, "La 5p": 0.015, "La 5d": 0.036, "La 4f": 0.009}, "conduction": {"O 2s": 0.249, "O 2p": 0.095, "Ga 4s": 0.511, "La 5s": 0.013, "La 6s": 0.075, "La 5d": 0.049, "La 4f": 0.007}}, "gap_eV": {"r²SCAN": 4.178, "HSE06": 5.203, "dielectric-dependent hybrid": 5.58, "that hybrid with spin–orbit coupling": 5.58}, "structure_before_relaxing_A": {"symbols": ["O", "O", "O", "O", "O", "O", "O", "O", "O", "O", "O", "O", "Ga", "Ga", "Ga", "Ga", "La", "La", "La", "La"], "cell": [[5.593, 0.0, 0.0], [0.0, 5.593, 0.0], [0.0, 0.0, 7.71959]], "positions": [[1.258425, 1.538075, -0.193012], [4.054925, 1.258425, 0.193012], [1.538075, 4.334575, -0.193012], [4.334575, 4.054925, 0.193012], [0.279618, 0.0, 1.929897], [2.516882, 2.7965, 1.929897], [1.258425, 1.538075, 4.052807], [4.054925, 1.258425, 3.666783], [1.538075, 4.334575, 4.052807], [4.334575, 4.054925, 3.666783], [-0.279618, 0.0, 5.789692], [3.076118, 2.7965, 5.789692], [0.0, 0.0, 0.0], [2.7965, 2.7965, 0.0], [0.0, 0.0, 3.859795], [2.7965, 2.7965, 3.859795], [2.7965, 0.0, 1.929897], [0.0, 2.7965, 1.929897], [2.7965, 0.0, 5.789692], [0.0, 2.7965, 5.789692]]}, "structure_after_relaxing_A": {"symbols": ["O", "O", "O", "O", "O", "O", "O", "O", "O", "O", "O", "O", "Ga", "Ga", "Ga", "Ga", "La", "La", "La", "La"], "cell": [[5.593, 0.0, 0.0], [0.0, 5.593, 0.0], [0.0, 0.0, 7.683135]], "positions": [[1.265912, 1.534788, 7.388905], [4.062412, 1.261712, 0.29423], [1.530588, 4.331288, 7.388905], [4.327088, 4.058212, 0.29423], [0.405861, 0.065395, 1.920784], [2.390639, 2.861895, 1.920784], [1.265912, 1.534788, 4.135797], [4.062412, 1.261712, 3.547338], [1.530588, 4.331288, 4.135797], [4.327088, 4.058212, 3.547338], [5.187139, -0.065395, 5.762351], [3.202361, 2.731105, 5.762351], [0.0, -0.0, 0.0], [2.7965, 2.7965, 0.0], [0.0, 0.0, 3.841567], [2.7965, 2.7965, 3.841567], [2.826238, -0.134203, 1.920784], [-0.029738, 2.662297, 1.920784], [2.766762, 0.134203, 5.762351], [0.029738, 2.930703, 5.762351]]}}, {"material": "CaHfO₃", "is_an_ordered_model_of_an_alloy": false, "strains_along_the_cell_vectors_in_the_plane_percent": [-0.85, -0.85], "principal_strains_in_the_plane_percent": [-0.85, -0.85], "strain_along_the_growth_percent": 0.47, "mean_bonds_A": {"Hf–O": 2.075}, "mean_B_O_B_angles_degrees": {"in the plane": 146.2, "across the plane": 146.4}, "electronic_permittivity_r2scan": 4.09, "share_of_exact_exchange": 0.244, "orbitals_of_the_edges_r2scan": {"valence": {"O 2p": 0.981, "Hf 5p": 0.007, "Hf 4f": 0.009}, "conduction": {"O 2p": 0.036, "Hf 5d": 0.964}}, "gap_eV": {"r²SCAN": 4.944, "HSE06": 6.074, "dielectric-dependent hybrid": 6.768, "that hybrid with spin–orbit coupling": 6.714}, "structure_before_relaxing_A": {"symbols": ["O", "O", "O", "O", "O", "O", "O", "O", "O", "O", "O", "O", "Hf", "Hf", "Hf", "Hf", "Ca", "Ca", "Ca", "Ca"], "cell": [[5.593, 0.0, 0.0], [0.0, 5.593, 0.0], [0.0, 0.0, 8.018006]], "positions": [[1.258425, 1.538075, -0.200465], [4.054925, 1.258425, 0.200465], [1.538075, 4.334575, -0.200465], [4.334575, 4.054925, 0.200465], [0.27963, 0.0, 2.004501], [2.51687, 2.7965, 2.004501], [1.258425, 1.538075, 4.209468], [4.054925, 1.258425, 3.808538], [1.538075, 4.334575, 4.209468], [4.334575, 4.054925, 3.808538], [-0.27963, 0.0, 6.013504], [3.07613, 2.7965, 6.013504], [0.0, 0.0, 0.0], [2.7965, 2.7965, 0.0], [0.0, 0.0, 4.009003], [2.7965, 2.7965, 4.009003], [2.7965, 0.0, 2.004501], [0.0, 2.7965, 2.004501], [2.7965, 0.0, 6.013504], [0.0, 2.7965, 6.013504]]}, "structure_after_relaxing_A": {"symbols": ["O", "O", "O", "O", "O", "O", "O", "O", "O", "O", "O", "O", "Hf", "Hf", "Hf", "Hf", "Ca", "Ca", "Ca", "Ca"], "cell": [[5.593, 0.0, 0.0], [0.0, 5.593, 0.0], [0.0, 0.0, 8.014342]], "positions": [[1.105385, 1.688704, 7.578466], [3.901885, 1.107796, 0.435876], [1.691115, 4.485204, 7.578466], [4.487615, 3.904296, 0.435876], [0.568361, 0.204674, 2.003586], [2.228139, 3.001174, 2.003586], [1.105385, 1.688704, 4.443047], [3.901885, 1.107796, 3.571295], [1.691115, 4.485204, 4.443047], [4.487615, 3.904296, 3.571295], [5.024639, -0.204674, 6.010757], [3.364861, 2.591826, 6.010757], [0.0, -0.0, -0.0], [2.7965, 2.7965, -0.0], [-0.0, 0.0, 4.007171], [2.7965, 2.7965, 4.007171], [2.853735, -0.254627, 2.003586], [-0.057235, 2.541873, 2.003586], [2.739265, 0.254627, 6.010757], [0.057235, 3.051127, 6.010757]]}}], "superlattice": {"thicknesses_A": {"CaHfO₃": 22.0, "LaGaO₃": 25.0}, "atoms_held": [1, 3, 6, 8, 11, 14, 17, 20, 23, 26, 29, 31, 34, 36, 39, 42, 45, 48, 51, 53, 56, 59, 63, 66, 70, 73, 76, 79, 82, 85, 89, 92, 95, 98, 102, 105, 108, 111, 115, 118], "structure_before_relaxing_A": {"symbols": ["O", "O", "O", "O", "O", "O", "O", "O", "O", "O", "O", "O", "O", "O", "O", "O", "O", "O", "O", "O", "O", "O", "O", "O", "O", "O", "O", "O", "O", "O", "O", "O", "O", "Hf", "Hf", "Hf", "Hf", "Hf", "Hf", "Hf", "Hf", "Hf", "Hf", "Hf", "Ca", "Ca", "Ca", "Ca", "Ca", "Ca", "Ca", "Ca", "Ca", "Ca", "Ca", "O", "O", "O", "O", "O", "O", "O", "O", "O", "O", "O", "O", "O", "O", "O", "O", "O", "O", "O", "O", "O", "O", "O", "O", "O", "O", "O", "O", "O", "O", "O", "O", "O", "O", "O", "O", "O", "O", "O", "Ga", "Ga", "Ga", "Ga", "Ga", "Ga", "Ga", "Ga", "Ga", "Ga", "Ga", "Ga", "Ga", "La", "La", "La", "La", "La", "La", "La", "La", "La", "La", "La", "La", "La"], "cell": [[5.593, 0.0, 0.0], [0.0, 5.593, 0.0], [0.0, 0.0, 47.009629]], "positions": [[1.105385, 1.688704, 46.573753], [1.105385, 1.688704, 7.578466], [1.105385, 1.688704, 15.592808], [3.901885, 1.107796, 8.450218], [3.901885, 1.107796, 16.46456], [1.691115, 4.485204, 46.573753], [1.691115, 4.485204, 7.578466], [1.691115, 4.485204, 15.592808], [4.487615, 3.904296, 8.450218], [4.487615, 3.904296, 16.46456], [0.568361, 0.204674, 2.003586], [0.568361, 0.204674, 10.017928], [0.568361, 0.204674, 18.03227], [2.228139, 3.001174, 2.003586], [2.228139, 3.001174, 10.017928], [2.228139, 3.001174, 18.03227], [1.105385, 1.688704, 4.443047], [1.105385, 1.688704, 12.457389], [1.105385, 1.688704, 20.471731], [3.901885, 1.107796, 3.571295], [3.901885, 1.107796, 11.585637], [3.901885, 1.107796, 19.599979], [1.691115, 4.485204, 4.443047], [1.691115, 4.485204, 12.457389], [1.691115, 4.485204, 20.471731], [4.487615, 3.904296, 3.571295], [4.487615, 3.904296, 11.585637], [4.487615, 3.904296, 19.599979], [5.024639, 5.388326, 6.010757], [5.024639, 5.388326, 14.025099], [3.364861, 2.591826, 6.010757], [3.364861, 2.591826, 14.025099], [3.364861, 2.591826, 22.039441], [-0.0, -0.0, -0.0], [-0.0, -0.0, 8.014342], [-0.0, -0.0, 16.028684], [2.7965, 2.7965, 8.014342], [2.7965, 2.7965, 16.028684], [-0.0, -0.0, 4.007171], [-0.0, -0.0, 12.021513], [-0.0, -0.0, 20.035855], [2.7965, 2.7965, 4.007171], [2.7965, 2.7965, 12.021513], [2.7965, 2.7965, 20.035855], [2.853735, 5.338373, 2.003586], [2.853735, 5.338373, 10.017928], [2.853735, 5.338373, 18.03227], [5.535765, 2.541873, 2.003586], [5.535765, 2.541873, 10.017928], [5.535765, 2.541873, 18.03227], [2.739265, 0.254627, 6.010757], [2.739265, 0.254627, 14.025099], [0.057235, 3.051127, 6.010757], [0.057235, 3.051127, 14.025099], [0.057235, 3.051127, 22.039441], [1.265912, 1.534788, 23.665994], [1.265912, 1.534788, 31.349129], [1.265912, 1.534788, 39.032264], [4.062412, 1.261712, 24.254454], [4.062412, 1.261712, 31.937589], [4.062412, 1.261712, 39.620724], [4.062412, 1.261712, 0.29423], [1.530588, 4.331288, 23.665994], [1.530588, 4.331288, 31.349129], [1.530588, 4.331288, 39.032264], [4.327088, 4.058212, 24.254454], [4.327088, 4.058212, 31.937589], [4.327088, 4.058212, 39.620724], [4.327088, 4.058212, 0.29423], [0.405861, 0.065395, 25.881008], [0.405861, 0.065395, 33.564143], [0.405861, 0.065395, 41.247278], [2.390639, 2.861895, 25.881008], [2.390639, 2.861895, 33.564143], [2.390639, 2.861895, 41.247278], [1.265912, 1.534788, 28.096021], [1.265912, 1.534788, 35.779156], [1.265912, 1.534788, 43.462291], [4.062412, 1.261712, 27.507562], [4.062412, 1.261712, 35.190697], [4.062412, 1.261712, 42.873832], [1.530588, 4.331288, 28.096021], [1.530588, 4.331288, 35.779156], [1.530588, 4.331288, 43.462291], [4.327088, 4.058212, 27.507562], [4.327088, 4.058212, 35.190697], [4.327088, 4.058212, 42.873832], [5.187139, 5.527605, 22.03944], [5.187139, 5.527605, 29.722575], [5.187139, 5.527605, 37.40571], [5.187139, 5.527605, 45.088845], [3.202361, 2.731105, 29.722575], [3.202361, 2.731105, 37.40571], [3.202361, 2.731105, 45.088845], [-0.0, -0.0, 23.960224], [-0.0, -0.0, 31.643359], [-0.0, -0.0, 39.326494], [2.7965, 2.7965, 23.960224], [2.7965, 2.7965, 31.643359], [2.7965, 2.7965, 39.326494], [2.7965, 2.7965, 0.0], [-0.0, -0.0, 27.801791], [-0.0, -0.0, 35.484926], [-0.0, -0.0, 43.168061], [2.7965, 2.7965, 27.801791], [2.7965, 2.7965, 35.484926], [2.7965, 2.7965, 43.168061], [2.826238, 5.458797, 25.881008], [2.826238, 5.458797, 33.564143], [2.826238, 5.458797, 41.247278], [5.563262, 2.662297, 25.881008], [5.563262, 2.662297, 33.564143], [5.563262, 2.662297, 41.247278], [2.766762, 0.134203, 22.03944], [2.766762, 0.134203, 29.722575], [2.766762, 0.134203, 37.40571], [2.766762, 0.134203, 45.088845], [0.029738, 2.930703, 29.722575], [0.029738, 2.930703, 37.40571], [0.029738, 2.930703, 45.088845]]}, "structure_after_relaxing_A": {"symbols": ["O", "O", "O", "O", "O", "O", "O", "O", "O", "O", "O", "O", "O", "O", "O", "O", "O", "O", "O", "O", "O", "O", "O", "O", "O", "O", "O", "O", "O", "O", "O", "O", "O", "Hf", "Hf", "Hf", "Hf", "Hf", "Hf", "Hf", "Hf", "Hf", "Hf", "Hf", "Ca", "Ca", "Ca", "Ca", "Ca", "Ca", "Ca", "Ca", "Ca", "Ca", "Ca", "O", "O", "O", "O", "O", "O", "O", "O", "O", "O", "O", "O", "O", "O", "O", "O", "O", "O", "O", "O", "O", "O", "O", "O", "O", "O", "O", "O", "O", "O", "O", "O", "O", "O", "O", "O", "O", "O", "O", "Ga", "Ga", "Ga", "Ga", "Ga", "Ga", "Ga", "Ga", "Ga", "Ga", "Ga", "Ga", "Ga", "La", "La", "La", "La", "La", "La", "La", "La", "La", "La", "La", "La", "La"], "cell": [[5.593, 0.0, 0.0], [0.0, 5.593, 0.0], [0.0, 0.0, 47.009629]], "positions": [[1.225955, 1.621893, 46.673043], [1.105385, 1.688704, 7.578466], [1.107304, 1.692095, 15.581724], [3.901885, 1.107796, 8.450218], [3.903404, 1.115408, 16.473172], [1.625914, 4.374811, 46.689206], [1.691115, 4.485204, 7.578466], [1.689629, 4.489434, 15.597242], [4.487615, 3.904296, 8.450218], [4.486133, 3.912505, 16.463123], [0.561889, 0.209295, 2.053371], [0.568361, 0.204674, 10.017928], [0.567829, 0.234634, 18.021975], [2.252563, 2.980619, 1.997721], [2.228139, 3.001174, 10.017928], [2.223275, 2.993428, 18.022101], [1.101761, 1.677907, 4.462056], [1.105385, 1.688704, 12.457389], [1.077659, 1.734199, 20.476933], [3.881187, 1.081826, 3.573696], [3.901885, 1.107796, 11.585637], [3.888758, 1.105948, 19.654368], [1.67226, 4.467484, 4.448586], [1.691115, 4.485204, 12.457389], [1.755286, 4.558822, 20.356877], [4.493185, 3.89276, 3.575357], [4.487615, 3.904296, 11.585637], [4.475143, 3.932097, 19.581845], [5.008002, 5.383118, 6.02542], [5.024639, 5.388326, 14.025099], [3.364543, 2.586768, 6.010328], [3.364861, 2.591826, 14.025099], [3.273378, 2.714413, 22.036902], [-0.001074, -0.01099, 0.126963], [0.0, 0.0, 8.014342], [-0.001855, 0.008412, 16.021251], [2.7965, 2.7965, 8.014342], [2.797435, 2.799229, 16.02236], [-0.018811, 0.001859, 4.046672], [0.0, 0.0, 12.021513], [0.014217, 0.003109, 20.013445], [2.789783, 2.788595, 3.988627], [2.7965, 2.7965, 12.021513], [2.784017, 2.798844, 20.023028], [2.843912, 5.319984, 1.96713], [2.853735, 5.338373, 10.017928], [2.852363, 5.334843, 18.041762], [5.533481, 2.575794, 1.98622], [5.535765, 2.541873, 10.017928], [5.536178, 2.558552, 18.02712], [2.725892, 0.258358, 6.003305], [2.739265, 0.254627, 14.025099], [0.054812, 3.047814, 6.012223], [0.057235, 3.051127, 14.025099], [0.02514, 2.978011, 22.235977], [1.250992, 1.53797, 23.667907], [1.265912, 1.534788, 31.349129], [1.271005, 1.535636, 39.033315], [4.047071, 1.232765, 24.26644], [4.062412, 1.261712, 31.937589], [4.069763, 1.271626, 39.617491], [3.930984, 1.184757, 0.367719], [1.548968, 4.333631, 23.696013], [1.530588, 4.331288, 31.349129], [1.528285, 4.330773, 39.03139], [4.323519, 4.052498, 24.287403], [4.327088, 4.058212, 31.937589], [4.324774, 4.06826, 39.616711], [4.398324, 3.934738, 0.375891], [0.405457, 0.061905, 25.891468], [0.405861, 0.065395, 33.564143], [0.412603, 0.068297, 41.236364], [2.394625, 2.844844, 25.89189], [2.390639, 2.861895, 33.564143], [2.394405, 2.870693, 41.246713], [1.274993, 1.523251, 28.105764], [1.265912, 1.534788, 35.779156], [1.278306, 1.537014, 43.44944], [4.070371, 1.255843, 27.524658], [4.062412, 1.261712, 35.190697], [4.080826, 1.282406, 42.856698], [1.535299, 4.324287, 28.101712], [1.530588, 4.331288, 35.779156], [1.529969, 4.33971, 43.458697], [4.332897, 4.04801, 27.520189], [4.327088, 4.058212, 35.190697], [4.326407, 4.076865, 42.856455], [5.17387, 5.420601, 22.034346], [5.189909, 5.522835, 29.727993], [5.187139, 5.527605, 37.40571], [5.190578, 5.542464, 45.06673], [3.204007, 2.728623, 29.728751], [3.202361, 2.731105, 37.40571], [3.234788, 2.718047, 45.099879], [-0.002056, -0.012329, 23.968568], [0.0, 0.0, 31.643359], [0.001784, 0.00428, 39.319475], [2.802526, 2.800845, 23.964225], [2.7965, 2.7965, 31.643359], [2.79869, 2.801687, 39.324936], [2.778563, 2.787947, 0.121983], [0.003146, -0.006609, 27.808919], [0.0, 0.0, 35.484926], [0.001329, 0.006783, 43.142205], [2.801944, 2.786279, 27.808693], [2.7965, 2.7965, 35.484926], [2.809514, 2.816329, 43.174561], [2.825674, 5.443349, 25.918696], [2.826238, 5.458797, 33.564143], [2.830293, 5.470953, 41.238049], [5.570108, 2.649113, 25.876286], [5.563262, 2.662297, 33.564143], [5.570881, 2.673549, 41.231634], [2.772288, 0.166964, 22.18819], [2.769857, 0.130566, 29.729536], [2.766762, 0.134203, 37.40571], [2.766588, 0.186807, 45.068483], [0.030645, 2.926529, 29.719095], [0.029738, 2.930703, 37.40571], [0.030944, 2.934664, 45.050573]]}}, "run_times": ["r²SCAN relaxation of a strained layer in the DFT code, 4 runs (20 atoms): 37 to 98 s each on 16 vCPUs (AMD EPYC, Intel Xeon).", "r²SCAN bands and permittivity of a strained layer in the DFT code, 2 runs (20 atoms): 61 to 86 s each on 16 vCPUs (AMD EPYC).", "r²SCAN, HSE06, dielectric-dependent hybrid and spin–orbit levels of a strained layer in the DFT code, 2 runs (20 atoms): 175 to 202 s each on 16 vCPUs (AMD EPYC).", "r²SCAN relaxation of the superlattice (120 atoms): 409 s on 16 vCPUs (Intel Xeon)."]}